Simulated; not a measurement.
{"formula": "CaMg(AsO4)F", "space_group": "C2/c", "property": "Bader charges", "method": {"name": "r²SCAN, with Bader's analysis of the density", "program": "our DFT code", "known_error": "In our tests on over 100 crystals, our DFT code's and VASP's mean charges of an element differed by 0.01 e in the median, and by about 0.3 e at most, in perchlorates, where our DFT code's match a calculation with all the electrons."}, "notes": ["A Bader charge is not an oxidation state: in a salt it's usually smaller, and in an alloy it also counts how the atoms share the space.", "Our own script averages the atoms' charges, and gives any maximum of the density on a bond between two like atoms of a non-metal or metalloid to those atoms.", "The remaining notes are on the crystal's structure and ground state.", "The gap in r²SCAN is typically 20 to 30% too narrow, by our tests."], "values": {"mean_charges_e": {"Ca": 1.66, "Mg": 1.78, "As": 2.82, "O": -1.35, "F": -0.89}, "mean_basin_volumes_Å3": {"Ca": 12.0, "Mg": 4.5, "As": 7.5, "O": 15.0, "F": 12.9}}, "structure": {"cell": {"a": 6.698, "b": 8.944, "c": 7.066, "beta": 113.42}, "sites": [["Ca", "4e", 0, 0.3322, 0.25], ["Mg", "4a", 0, 0, 0], ["As", "4e", 0, 0.6787, 0.25], ["O", "8f", 0.1133, 0.2152, 0.6203], ["O", "8f", 0.179, 0.438, 0.9231], ["F", "4e", 0, 0.0818, 0.25]], "relaxed_in": "r²SCAN", "starting_structure": "a calculated one from the Materials Project"}, "ground_state": {"method": "r²SCAN", "program": "our DFT code", "energy_above_hull_meV_per_atom": 0, "magnetic_order": "none"}, "notes_on_the_results": {"notes": ["The remaining notes are on the crystal's structure and ground state.", "The crystal's relaxation began in space group Cc with 16 atoms in the primitive cell, and ended within 0.03 Å of the higher symmetry of space group C2/c."]}, "run_times": {"this_property": ["Our DFT code, r²SCAN single point with Bader charges (16 atoms, 245 k-points): 8 s on 16 vCPUs (AMD EPYC)."]}}